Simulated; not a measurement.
{"formula": "Sr2LaGaO5", "space_group": "Fmmm", "property": "point defect", "of": {"defect": "Ga vacancy"}, "method": {"name": "HSE06 supercell at one k-point, with the atoms held where r²SCAN left them after a search in PBEsol, and corrected for its size", "program": "VASP 6.6.1, with our DFT code for the band gap and the permittivities, and pydefect 0.10.1 for the correction"}, "notes": ["Charges from +1 to −3 were calculated, in a supercell of 72 atoms whose images lie 9.7 Å apart. There, at one mean-value k-point, away from Γ, VASP relaxed 34 defect structures with PBEsol, and then, with r²SCAN, the best at each charge that the defect held. A relaxation stops, often at its first step in the second functional, once it is predicted to gain under 4 meV more in the first or 8 meV in the second, and that gain is counted. One that runs out of steps may have up to 50 meV left. The size correction (after Kumagai and Oba) uses a static permittivity of 36 to 53 by axis.", "At a charge of −1 or above, the vacancy's holes can bond the anions around it in many ways. So further starting structures brought those anions together, or moved one towards the empty site. The most promising new structures, if any, were also relaxed in r²SCAN, and count where it finds them clearly lower. A still lower one isn't ruled out. Much of the conduction-band bottom lies on La, whose 4f levels r²SCAN misplaces, so the defect's levels are less sure than usual.", "Only the nearest neighbours are listed, so longer bonds may be left out.", "The remaining notes are on the crystal's structure and ground state.", "The gap in r²SCAN is typically 20 to 30% too narrow, by our tests."], "caution": "Some of these results are doubtful; see the notes after them.", "structure": {"cell": {"a": 9.583, "b": 9.702, "c": 11.353}, "sites": [["Sr", "8f", 0.25, 0.25, 0.25], ["Sr", "8g", 0.1734, 0, 0], ["La", "8h", 0, 0.3208, 0], ["Ga", "8i", 0, 0, 0.2486], ["O", "8e", 0.25, 0.25, 0], ["O", "16m", 0, 0.1474, 0.1463], ["O", "16n", 0.1429, 0, 0.356]], "relaxed_in": "r²SCAN", "starting_structure": "a calculated one from the Materials Project"}, "values": {"host_band_gap_eV": 4.99, "stable_charges": [1, -1, -3], "further_charges_may_be_stable": true, "transition_levels": [{"charges": "+1/-1", "above_valence_band_eV": 0.83, "below_conduction_band_eV": 4.16}, {"charges": "-1/-3", "above_valence_band_eV": 1.75, "below_conduction_band_eV": 3.24}]}, "ground_state": {"method": "r²SCAN", "program": "our DFT code", "energy_above_hull_meV_per_atom": 4, "magnetic_order": "none"}, "notes_on_the_results": {"notes": ["VASP then ran HSE06 on five of the defect's structures and on the perfect cell, with the atoms held. Those are the states that were stable in r²SCAN or might become so, and the hybrid hasn't tested any other charge. The valence-band top is the perfect cell's highest level, moved by r²SCAN's step from its k-point to the true top, and the gap of 5.0 eV is HSE06's by our DFT code.", "As the Fermi level rises through the gap, the defect's charge goes from +1 to −1, then −3. (+1/−1) lies 0.83 eV above the valence-band top and 4.16 eV below the conduction-band bottom. It takes more than one electron at once, but there the charge 0 lies 0.03 eV higher, so near that a negative U isn't shown. (−1/−3) lies 1.75 eV above the valence-band top and 3.24 eV below the conduction-band bottom. It takes more than one electron at once (negative U), and there the charge −2 lies 0.26 eV higher.", "Counting from the valence-band top, the study from r²SCAN's energies, in the same gap, has (+1/0) at 0.66 eV; (0/−1) at 0.85 eV; (−1/−3) at 1.61 eV.", "At a charge of −3, its 4 nearest O (at first 1.84 Å away) move about 0.15 Å outwards. At a charge of −1, its 4 nearest O (at first 1.84 Å away) move by up to 0.2 Å outwards and 0.3 Å inwards, and two O have formed a bond of 1.49 Å. At a charge of +1, one O atom nearby moves 2.4 Å, into the empty site, and then has 2 O at 1.48 Å.", "At a charge of +1, HSE06 leaves a force of 1.1 eV/Å, net of any in the perfect cell, on an atom, so that state might gain up to some tenths of an eV by relaxing.", "HSE06 often makes so wide a gap too narrow, by a few tenths of an eV or, in the widest, by over 2 eV, so levels may lie further from one edge or both than is given, and one just inside the true gap may be missed."], "on_the_method": {"known_error": "This sort of defect wasn't checked systematically, but donors' levels deeper than 0.1 eV were 0.3 eV from measured ones on average, and anion vacancies' 0.5 eV."}}, "run_times": {"this_property": ["Our DFT code, r²SCAN single point (18 atoms, 32 k-points): 14 s on 4 vCPUs (Intel Xeon).", "Our DFT code, HSE06 single point with band energies (18 atoms, 3×3×3 k-mesh, bands at 2 k-points): 72 s on 16 vCPUs (Intel Xeon).", "Our DFT code, r²SCAN single point with band energies (18 atoms, 75 k-points, bands at 4 k-points): 26 s on 4 vCPUs (Intel Xeon).", "Our DFT code, r²SCAN DFPT Γ-point phonons, permittivity and Born charges with their ground state (18 atoms, 32 k-points, further k-points of its own for the field's response): 35 s on 16 vCPUs (AMD EPYC).", "pydefect, finite-size charge corrections, 39 runs: 2 to 3 s each on 4 vCPUs, summing to 86 s.", "Its runs, timed or not, include those on the perfect crystal, and the semilocal search for the defect's structures."]}}